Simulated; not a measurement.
{"formula": "K3BS3O12", "space_group": "Ibca", "property": "relaxed structure and formation energy", "method": {"name": "r²SCAN", "program": "dft", "known_error": "On oxides and halides in our tests, it missed measured formation enthalpies by 0.07 eV per atom and volumes by 1% on average. Its competing phases and elements may have used any of our builds. Put on one zero, their energies agreed within 0.13 meV per atom in nine of ten, but about one magnetic run in fifty ended in another state."}, "notes": ["A learned potential took the relaxation's first steps, and DFT finished it. No distortion of lower symmetry was looked for, except any that an order of spins or orbitals brings, so the crystal may be unstable against one.", "The hull is built from a list of measured and predicted phases of these elements, in the same method. Most of those were relaxed by a learned potential and then loosely by DFT, which in a few left the potential's cell as it was.", "A label such as K1 counts that element's sites, in the structure's order.", "Our list of phases has no other structure of this formula, so none was compared.", "The gap in r²SCAN is typically 20 to 30% too narrow, by our tests."], "values": {"formation_energy_eV_per_atom": -1.912, "energy_above_hull_meV_per_atom": 0, "cohesive_energy_eV_per_atom": 4.63, "band_gap_eV": 6.15, "gap_is_direct": true, "least_direct_gap_eV": 6.15, "density_g_per_cm3": 2.44, "volume_Å3_per_atom": 14.92, "magnetic_order": "none", "dimensions_of_bonding": 3, "is_polar": false, "nearest_neighbours_Å": {"B–O": 1.44, "S–O": 1.44, "K–O": 2.71}, "neighbours": {"K1": "8 O at 2.71 to 2.97 Å [2 more O at 3.55 Å]", "K2": "10 O at 2.75 to 3.57 Å [1 more O at 3.86 Å]", "B": "4 O (2 at 1.44 and 2 at 1.50 Å)", "S1 and S2": "4 O at 1.44 to 1.60 Å", "O1 and O4": "1 B at 1.44 to 1.50 Å, 1 S at 1.53 to 1.60 Å (B–O–S 125 to 128°) and 1 K at 2.89 to 2.90 Å", "O2 and O6": "1 S at 1.45 to 1.46 Å and 3 K at 2.71 to 3.19 Å", "O3": "1 S at 1.44 Å and 3 K (1 at 2.73, 1 at 2.97 and 1 at 3.48 Å)", "O5": "1 S at 1.45 Å and 2 K at 2.75 and 2.87 Å"}, "shortest_distances_of_other_pairs_Å": {"K–S": 3.41, "K–B": 3.76, "K–K": 3.89}, "lowest_mixture_of_other_formulas": [{"formula": "K2S2O7", "space_group": "C2/c", "share_of_atoms": 0.868, "formation_energy_eV_per_atom": -1.808, "structure_is_from": "the Materials Project"}, {"formula": "B2O3", "space_group": "P3_121", "share_of_atoms": 0.132, "formation_energy_eV_per_atom": -2.544, "structure_is_from": "the Materials Project"}], "energy_above_that_mixture_meV_per_atom": -7}, "structure": {"cell": {"a": 7.039, "b": 14.301, "c": 22.535}, "sites": [["K", "8d", 0.25, 0.0576, 0], ["K", "16f", 0.1411, 0.115, 0.3208], ["B", "8e", 0, 0.25, 0.0831], ["S", "8d", 0.25, 0.3139, 0], ["S", "16f", 0.1485, 0.1212, 0.1573], ["O", "16f", 0.0144, 0.1642, 0.6159], ["O", "16f", 0.0405, 0.0773, 0.2047], ["O", "16f", 0.0982, 0.1319, 0.4744], ["O", "16f", 0.1744, 0.2431, 0.0453], ["O", "16f", 0.2304, 0.1975, 0.8233], ["O", "16f", 0.2483, 0.0534, 0.1202]], "relaxed_in": "r²SCAN", "before_relaxation": {"source": "a calculated one from the Materials Project", "space_group": "Ibca", "cell": {"a": 7.016, "b": 14.245, "c": 22.487}, "sites": [["K", "8d", 0.25, 0.0568, 0], ["K", "16f", 0.1414, 0.1157, 0.3208], ["B", "8e", 0, 0.25, 0.0832], ["S", "8d", 0.25, 0.3141, 0], ["S", "16f", 0.1487, 0.1203, 0.1574], ["O", "16f", 0.014, 0.1637, 0.6161], ["O", "16f", 0.0407, 0.0772, 0.205], ["O", "16f", 0.0979, 0.1317, 0.4747], ["O", "16f", 0.1748, 0.2434, 0.0453], ["O", "16f", 0.2294, 0.1968, 0.8236], ["O", "16f", 0.2474, 0.0521, 0.1204]]}}, "notes_on_the_results": {"notes": ["Through its 4 O, B shares corners with 4 S. Through its 4 O, S1 shares corners with 2 B. Through its 4 O, S2 shares a corner with 1 B. That count leaves out K.", "The formation energy is relative to bcc K, α-rhombohedral B, orthorhombic S₈ and O₂ molecules.", "The relaxed crystal is itself among the listed phases, one from the Materials Project, and the Materials Project or the COD lists a sample in its space group.", "No moments survive from a start with parallel spins.", "The band gap is direct, at Γ."]}, "run_times": {"relaxation_and_ground_state": ["The learned potential PET-MAD, first guess at the structure, which DFT may not use (76 atoms): 25 s on 4 vCPUs (AMD EPYC).", "r²SCAN single point, 2 runs (76 atoms): 25 s (12 k-points, spin-polarised) and 26 s (40 k-points) on 16 vCPUs (AMD EPYC).", "r²SCAN relaxation (76 atoms, 12 k-points, 7 steps): 25 s on 16 vCPUs (AMD EPYC).", "r²SCAN single point with band energies, 2 runs (76 atoms, 12 k-points): 16 s (bands at 4 k-points) and 22 s (bands at 27 k-points) on 16 vCPUs.", "Together these used 32 vCPU-minutes."]}}